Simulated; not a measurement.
{"formula": "Hg2MoO3(SeO3)", "space_group": "Pbcm", "property": "band gap", "method": {"name": "HSE06, without phonons or spin–orbit coupling, but for the values that name the coupling", "program": "dft", "known_error": "In our tests on 25 oxides of early transition metals to which it gave 2 to 4 eV, HSE06 missed the measured gap, mostly an edge of absorption, by 0.4 eV on average, and was usually too wide."}, "notes": ["HSE06's band edges were sought on its k-mesh, at points where the ground state's bands lie at or near their edges, and where its own levels pointed to a narrower gap. So a place that symmetry doesn't fix is usually taken from those bands, and is only rough.", "The change that spin–orbit coupling makes to the gap is from HSE06 made self-consistent with it.", "Coordinates of k are in the reciprocal axes of the conventional cell."], "values": {"band_gap_eV": 3.07, "gap_type": "indirect", "valence_top_at": "zone-boundary point k = (0.5, 0, 0.5)", "conduction_bottom_at": "zone-boundary point k = (0.5, 0, 0)", "least_direct_gap_eV": 3.16, "least_direct_gap_at": "near k = (0.5, 0, 0.45)", "band_gap_with_spin_orbit_eV": 3.07, "least_direct_gap_with_spin_orbit_eV": 3.16}, "structure": {"cell": {"a": 6.549, "b": 13.422, "c": 7.183}, "sites": [["Hg", "4d", 0.0434, 0.0193, 0.25], ["Hg", "4d", 0.4197, 0.0699, 0.25], ["Mo", "4c", 0.769, 0.25, 0], ["Se", "4d", 0.3464, 0.3495, 0.25], ["O", "4d", 0.2786, 0.4743, 0.25], ["O", "4d", 0.2999, 0.7039, 0.25], ["O", "8e", 0.0658, 0.6545, 0.5524], ["O", "8e", 0.4912, 0.6474, 0.5649]], "relaxed_in": "r²SCAN", "starting_structure": "a calculated one from the Materials Cloud three-dimensional crystals database, as copied in the data set Massive Atomic Diversity"}, "ground_state": {"method": "r²SCAN", "program": "dft", "energy_above_hull_meV_per_atom": 0, "band_gap_eV": 2.36, "band_gap_with_spin_orbit_eV": 2.35, "magnetic_order": "none"}, "run_times": {"this_property": ["HSE06 single point with band energies (40 atoms, 18 k-points, bands at 7 k-points): 50 s on 32 vCPUs (AMD EPYC).", "HSE06 single point with band energies (40 atoms, 8 k-points, bands at 2 k-points): 75 s on 16 vCPUs (Intel Xeon).", "HSE06+SOC single point with band energies (40 atoms, 8 k-points, bands at 2 k-points): 3.7 min on 32 vCPUs (Intel Xeon).", "Together these used 2.8 vCPU-hours."]}}